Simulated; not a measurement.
{"material": "amorphous Si₅₉B₄₁ oxynitride with 25% N", "family": "silicate glasses and oxynitrides", "design": {"base": "Si", "second": "B", "second_percent": 41, "third": null, "third_percent": 0, "fourth": null, "fourth_percent": 0, "nitrogen": 25}, "nominal_atomic_percent": {"B": 15.8, "N": 15.37, "O": 46.1, "Si": 22.73}, "method": "One cell of this glass, which learned potentials quenched from the melt and DFT then relaxed. One cell's values scatter about the glass's. Springs kept the hot anions from pairing. So fast a quench leaves more disorder than a real glass has, and the composition may really crystallise or unmix. VASP then calculated the cells in r²SCAN+rVV10 at one k-point, without spin. A cell counts as relaxed if no force is over 0.15 eV/Å. A learned potential proposes how the ions follow a strain or a field, and directions in which it slides are pinned. That can leave one cell's modulus a fifth too high. The moduli are Voigt's averages, an upper bound. Neighbours are counted within 1.32 times the cation's usual distance to its three nearest anions, and their means are over the cations. The mean bond length averages each kind of bond's median. The formation energy is from the elements' crystals and molecules, whose runs had their own cutoff and k-meshes, with no correction. The electrons' responses are plain r²SCAN's. The spectrum is of independent electrons on a finer mesh, with the empty bands raised by HSE06's shift. Tauc's line is fitted where α is 30,000 to 200,000 per cm, and no gap is given where it ends well below the cells' lowest transitions. The index is at 633 nm, from ε∞ in a finite field, with that spectrum's dispersion.", "check_against_measurements": {"summary": "Against measurements on dense films and bulk glasses of oxides and oxynitrides, this method's mean error, and its root-mean-square error in a change, were: density 1% low and 5% (45 cases); Young's modulus 18% low and 21% (29 cases); index 1% high and 3% (34 cases); dielectric constant κ 3% low and 37% (76 cases); Tauc gap 13% low and 23% (31 cases, and 1 with no value). Over amorphous materials of all sorts, they were 1% high and 2% for 50 bond lengths, and 1% high and 13% for 53 coordination numbers. No formation energy or thermal conductivity was compared.", "properties": {"density": {"bar": "met", "least_change_taken_as_resolved": "12%"}, "Young's modulus": {"bar": "missed, with an error in a change of 21% (23% among films), against a bar of 11% and 64% for predicting no change", "least_change_taken_as_resolved": "26%"}, "refractive index": {"bar": "missed, with an error in a change of 4.1% among films, against a bar of 3.5% and 19% for predicting no change", "least_change_taken_as_resolved": "7%"}, "dielectric constant κ": {"bar": "missed, with an error in a change of 37% (45% among films), against a bar of 15% and 90% for predicting no change", "least_change_taken_as_resolved": "57%"}, "Tauc gap": {"bar": "missed, with an error in a change of 23%, against a bar of 9% and 39% for predicting no change", "least_change_taken_as_resolved": "26%"}, "mean bond length": {"bar": "missed, with an error in a change of 2.7% among films, against a bar of 2% and 22% for predicting no change", "least_change_taken_as_resolved": "4%"}, "mean coordination number": {"bar": "missed, with an error in a change of 13% (15% among films), against a bar of 10% and 69% for predicting no change", "least_change_taken_as_resolved": "17%"}}}, "caution": "Some of these results are doubtful; see the notes after them.", "atoms_in_the_cell": {"B": 16, "N": 16, "O": 46, "Si": 23}, "density_g_per_cm3": 2.295, "youngs_modulus_gpa": 81.378, "mean_coordination": 3.538, "mean_bond_length_angstrom": 1.569, "formation_energy_ev_per_atom": -2.254, "bulk_modulus_gpa": 48.623, "shear_modulus_gpa": 33.323, "failures": [], "structure_from_the_learned_potential": {"cubic_cell_side_angstrom": 10.862, "positions_angstrom": {"B": [[3.514, 6.958, 6.784], [2.118, 10.034, 1.303], [10.559, 2.962, 0.632], [2.544, 0.629, 5.237], [4.843, 5.381, 0.825], [8.819, 1.625, 2.0], [7.401, 1.358, 4.02], [1.768, 2.34, 3.671], [5.761, 5.535, 2.577], [5.543, 10.557, 8.86], [7.348, 7.452, 9.01], [2.425, 9.27, 6.642], [9.42, 10.656, 6.493], [3.194, 5.991, 2.863], [6.158, 2.837, 5.769], [2.929, 4.788, 10.192]], "N": [[6.077, 9.861, 1.429], [4.364, 5.367, 2.206], [9.295, 0.118, 7.916], [8.0, 8.407, 8.174], [3.077, 8.13, 6.017], [4.278, 5.444, 10.383], [0.831, 9.336, 1.232], [6.419, 10.554, 7.92], [6.311, 5.471, 1.176], [4.72, 10.694, 9.959], [7.143, 8.416, 3.546], [8.723, 1.539, 3.44], [3.686, 7.134, 8.219], [2.404, 10.518, 6.025], [8.87, 9.66, 1.736], [10.005, 0.955, 5.868]], "O": [[6.57, 2.593, 7.053], [10.721, 4.166, 1.484], [2.079, 4.982, 0.328], [7.958, 6.996, 5.679], [3.469, 7.148, 3.522], [3.639, 2.108, 0.406], [10.461, 7.884, 9.792], [7.425, 4.097, 9.132], [6.262, 6.715, 8.666], [7.827, 7.248, 10.324], [2.117, 7.929, 10.294], [10.005, 1.908, 1.462], [9.609, 5.454, 8.906], [1.915, 5.558, 2.799], [6.903, 2.374, 4.75], [5.064, 3.617, 5.468], [2.798, 3.292, 6.758], [0.329, 6.697, 1.092], [2.089, 0.474, 1.645], [8.529, 6.802, 1.946], [2.707, 1.616, 4.41], [7.854, 10.241, 10.179], [6.442, 5.786, 3.714], [10.1, 7.324, 7.098], [1.005, 2.457, 0.151], [3.609, 5.745, 6.159], [9.018, 9.473, 5.916], [4.604, 9.448, 3.828], [9.293, 3.003, 7.765], [0.05, 10.852, 3.444], [2.557, 4.026, 9.134], [5.007, 4.394, 7.934], [5.557, 2.365, 9.536], [3.344, 9.442, 1.12], [6.621, 0.255, 3.799], [0.488, 2.459, 4.101], [10.098, 8.348, 3.347], [2.227, 2.858, 2.506], [1.833, 9.052, 7.881], [7.728, 1.218, 1.228], [5.415, 7.527, 5.349], [3.152, 1.546, 8.727], [5.025, 8.048, 10.475], [9.664, 3.258, 10.378], [1.188, 6.438, 8.385], [0.758, 2.077, 7.944]], "Si": [[4.812, 6.784, 9.413], [2.21, 2.742, 8.179], [7.643, 10.499, 0.88], [8.609, 8.278, 2.704], [6.073, 9.744, 3.168], [10.116, 1.643, 7.467], [7.94, 10.137, 8.566], [2.171, 7.698, 8.703], [6.17, 3.366, 8.429], [4.068, 8.132, 4.634], [9.057, 3.924, 9.087], [10.477, 6.764, 8.568], [2.177, 1.999, 1.127], [8.73, 8.045, 6.669], [6.766, 7.135, 4.603], [0.667, 7.974, 0.188], [7.553, 6.445, 0.774], [4.766, 9.486, 0.358], [0.991, 5.269, 1.477], [10.229, 1.277, 4.211], [4.245, 1.51, 9.907], [10.494, 9.689, 2.419], [4.088, 4.265, 6.595]]}}, "structure_relaxed_by_dft": {"cubic_cell_side_angstrom": 10.878, "positions_angstrom": {"B": [[3.535, 6.972, 6.796], [2.12, 10.048, 1.308], [10.581, 2.961, 0.63], [2.559, 0.622, 5.247], [4.819, 5.4, 0.84], [8.83, 1.62, 1.991], [7.424, 1.346, 4.021], [1.789, 2.341, 3.678], [5.744, 5.554, 2.594], [5.549, 10.552, 8.851], [7.354, 7.475, 9.023], [2.429, 9.282, 6.653], [9.431, 10.681, 6.497], [3.186, 5.991, 2.877], [6.187, 2.822, 5.802], [2.928, 4.792, 10.212]], "N": [[6.088, 9.857, 1.417], [4.348, 5.358, 2.225], [9.301, 0.133, 7.922], [8.009, 8.426, 8.182], [3.089, 8.148, 6.031], [4.272, 5.45, 10.404], [0.838, 9.336, 1.249], [6.43, 10.554, 7.916], [6.285, 5.548, 1.188], [4.735, 10.705, 9.962], [7.146, 8.416, 3.539], [8.741, 1.551, 3.433], [3.693, 7.143, 8.234], [2.397, 10.536, 6.045], [8.882, 9.677, 1.739], [10.017, 0.97, 5.872]], "O": [[6.594, 2.594, 7.094], [10.739, 4.157, 1.498], [2.087, 4.975, 0.348], [7.965, 7.012, 5.684], [3.473, 7.149, 3.539], [3.65, 2.094, 0.41], [10.479, 7.919, 9.805], [7.448, 4.102, 9.156], [6.278, 6.72, 8.679], [7.824, 7.286, 10.34], [2.122, 7.929, 10.32], [10.014, 1.895, 1.432], [9.607, 5.489, 8.917], [1.894, 5.578, 2.811], [6.924, 2.321, 4.799], [5.092, 3.605, 5.495], [2.81, 3.303, 6.772], [0.321, 6.691, 1.071], [2.071, 0.474, 1.648], [8.547, 6.828, 1.931], [2.722, 1.609, 4.411], [7.859, 10.263, 10.189], [6.436, 5.79, 3.733], [10.108, 7.347, 7.106], [1.018, 2.457, 0.153], [3.648, 5.755, 6.172], [9.022, 9.498, 5.924], [4.611, 9.454, 3.818], [9.33, 3.031, 7.77], [0.039, 10.872, 3.45], [2.534, 4.034, 9.15], [5.015, 4.391, 7.964], [5.581, 2.361, 9.566], [3.355, 9.474, 1.112], [6.656, 0.239, 3.776], [0.505, 2.459, 4.103], [10.112, 8.366, 3.356], [2.246, 2.86, 2.509], [1.84, 9.065, 7.901], [7.728, 1.212, 1.23], [5.426, 7.558, 5.362], [3.173, 1.561, 8.739], [5.026, 8.054, 10.48], [9.704, 3.286, 10.38], [1.182, 6.455, 8.403], [0.767, 2.07, 7.946]], "Si": [[4.82, 6.779, 9.422], [2.215, 2.749, 8.193], [7.648, 10.508, 0.877], [8.621, 8.288, 2.706], [6.08, 9.748, 3.161], [10.13, 1.653, 7.474], [7.949, 10.155, 8.576], [2.18, 7.709, 8.724], [6.187, 3.371, 8.463], [4.07, 8.145, 4.642], [9.083, 3.949, 9.095], [10.488, 6.795, 8.581], [2.189, 1.997, 1.134], [8.733, 8.066, 6.672], [6.767, 7.142, 4.608], [0.67, 7.981, 0.192], [7.563, 6.458, 0.765], [4.774, 9.493, 0.342], [0.988, 5.27, 1.483], [10.246, 1.293, 4.215], [4.263, 1.503, 9.925], [10.506, 9.706, 2.424], [4.109, 4.269, 6.608]]}}, "notes_on_the_results": {"known_limit": "Over the 6 cells of amorphous Si₅₉B₄₁ oxynitride with 25% N, 5 of the 95 B atoms have only two neighbours. The learned potential's fast quench often leaves such atoms, so boron's coordination here, and the properties that depend on it, needn't be a real glass's."}, "run_times": ["melt and quench on the learned potential PET-MAD-S 1.6 (with VASP's single points, to correct its pressure), 6 runs (99 to 101 atoms): 5,988 to 7,618 s each on 4 vCPUs (AMD EPYC).", "r²SCAN+rVV10 relaxation in VASP, 6 runs (99 to 101 atoms): 226 to 662 s each on 16 vCPUs (AMD EPYC, Intel Xeon).", "r²SCAN response to a field in VASP, 4 runs (99 to 101 atoms): 900 to 1,490 s each on 16 vCPUs (AMD EPYC, Intel Xeon).", "r²SCAN+rVV10 force constants in VASP, 4 runs (99 to 101 atoms): 428 to 605 s each on 16 vCPUs (AMD EPYC).", "r²SCAN+rVV10 elastic constants in VASP, 6 runs (99 to 101 atoms): 722 to 1,434 s each on 16 vCPUs (AMD EPYC, Intel Xeon).", "HSE06 levels in VASP, 4 runs (99 to 101 atoms): 100 to 128 s each on 16 vCPUs (AMD EPYC).", "r²SCAN optical spectrum in VASP, 4 runs (99 to 101 atoms): 580 to 818 s each on 16 vCPUs (AMD EPYC).", "r²SCAN response to a field in VASP (again, by damped steps, as the Born charges had missed their sum rule), 2 runs (99 to 101 atoms): 1,907 to 2,014 s each on 16 vCPUs (AMD EPYC)."]}